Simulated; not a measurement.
{"formula": "CaMg2Pd3", "space_group": "P4/mmm", "property": "optical response and colour of a metal", "method": {"name": "r²SCAN", "program": "dft", "known_error": "In our tests on 21 metals, its reflectance near 633 nm missed the measured one by 4 percentage points in the median, but by 19 to 28 in copper, TiN and AuAl₂, and in an earlier test by 38 in VN."}, "notes": ["The spectrum is that of independent particles, without local fields or spin–orbit coupling. The free electrons' damping isn't calculated, but taken as 0.1 eV. The transitions between bands are smeared by 0.1 eV, and their lifetimes, which would smooth peaks and dips, are left out.", "A reflectance is a flat surface's at normal incidence, and the colour is that of its mirror reflection in daylight. They and ε are means over polarisations. The film is free-standing and has that mean ε, and the sunlight is AM1.5G. The sphere is far smaller than the wavelength, and a value for a range is a mean over photon energy.", "The lowest plasmon is taken as the first energy at which ε₁ rises through zero with an ε₂ under 2, or under 5 if that zero is sharp."], "structure": {"cell": {"a": 3.245, "c": 10.004}, "sites": [["Ca", "1a", 0, 0, 0], ["Mg", "2g", 0, 0, 0.3454], ["Pd", "1d", 0.5, 0.5, 0.5], ["Pd", "2h", 0.5, 0.5, 0.1969]], "relaxed_in": "r²SCAN", "starting_structure": "a calculated one from the Alexandria database"}, "values": {"unscreened_plasma_energy_of_free_electrons_eV": 6.17, "least_unscreened_plasma_energy_over_polarisations_eV": 5.9, "polarisation_of_plasmon_and_onset": "none, as they are those of the mean ε", "lowest_plasmon_eV": null, "interband_onset_eV": null, "reflectance_percent": {"450 nm": 55, "550 nm": 63, "633 nm": 67, "650 nm": 68}, "permittivity_at_633_nm": {"ε1": -9.5, "ε2": 9.5}, "interband_ε2": {"0.5 eV": 71, "0.75 eV": 40, "1 eV": 16, "1.25 eV": 9.3, "1.5 eV": 7.1, "2 eV": 8.8, "3 eV": 5.9, "5 eV": 4.1}, "plasmonic_quality_−ε1/ε2_at_633_nm": 0.99, "colour_CIELAB": {"L*": 84, "a*": 0, "b*": 8, "C*": 8}, "sunlight_absorbed_by_an_opaque_piece_percent": 26, "daylight_through_a_10_nm_film_percent": 42, "width_of_hyperbolic_range_eV": 0.0, "absorption_of_a_small_sphere_in_water_um2_per_um3": {"400 to 700 nm": 33, "700 to 1350 nm": 3.9}, "mean_interband_ε2_from_800_to_2500_nm": 25}, "ground_state": {"method": "r²SCAN", "program": "dft", "energy_above_hull_meV_per_atom": 42, "magnetic_order": "none"}, "notes_on_the_results": {"notes": ["The free electrons' plasma energy is 6.17 eV (6.3 across c and 5.9 along c). The mean ε₁ first rises through zero at 7.02 eV, but with an ε₂ of 2.5 that is too damped to count as a plasmon. With such a loss a zero counts only if its width is under a fifth of its energy, and this one's width is 4.98 eV. The mean ε has no plasmon up to 24 eV.", "Up to 8 eV, the mean ε₂ of the transitions between bands has a local peak of 9.2 at 1.9 eV. It is already over 1 at 0.3 eV, the lowest energy that is looked at, so no onset is given.", "At 633 nm, depending on the polarisation, it reflects 69% across c and 65% along c, a contrast of 4 points.", "The absorption of a small sphere of it in water has no strong, clear peak between 0.5 and 5 eV, but rises to 92 μm² per μm³ by 5 eV. The sphere's plasmon needs ε₁ near −3.5 and a small ε₂.", "From 6.37 eV to 7.22 eV, ε₁ is negative for one polarisation and positive for another, and that is the widest of several such stretches. But to count as hyperbolic it has to be larger in size than ε₂ in both, and no such range is 0.05 eV wide. Within that stretch it comes nearest at 6.72 eV, where ε is −0.40 + 2.6i across c and 0.62 + 3.0i along c."]}, "run_times": {"this_property": ["r²SCAN single point with independent-particle optics (6 atoms, 588 k-points, 147-point k-mesh for the optics, 96 bands, k·p interpolation between the k-points): 41 s on 4 vCPUs (AMD EPYC)."]}}